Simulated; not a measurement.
{"formula": "BiInSnCl6", "space_group": "P-31c", "property": "Bader charges", "method": {"name": "r²SCAN+rVV10, with Bader's analysis of the density", "program": "our DFT code", "known_error": "In our tests on over 100 crystals, our DFT code's and VASP's mean charges of an element differed by 0.01 e in the median, and by about 0.3 e at most, in perchlorates, where our DFT code's match a calculation with all the electrons."}, "notes": ["A Bader charge is not an oxidation state: in a salt it's usually smaller, and in an alloy it also counts how the atoms share the space.", "Our own script averages the atoms' charges, and gives any maximum of the density on a bond between two like atoms of a non-metal or metalloid to those atoms.", "The values leave out spin–orbit coupling.", "The remaining notes are on the crystal's structure and ground state.", "Without spin–orbit coupling, the gap in r²SCAN+rVV10 of a compound of Pb, Bi or Po can be far wider than the real one, as it is in PbTe and Bi₂Te₃.", "With spin–orbit coupling a gap in r²SCAN+rVV10 is usually too narrow, so it needn't be nearer the real one than the gap without."], "values": {"mean_charges_e": {"Bi": 1.75, "In": 0.85, "Sn": 1.35, "Cl": -0.66}, "mean_basin_volumes_Å3": {"Bi": 20.4, "In": 31.2, "Sn": 22.7, "Cl": 35.0}}, "structure": {"cell": {"a": 7.22, "c": 12.954}, "sites": [["Bi", "2c", "1/3", "2/3", 0.25], ["In", "2b", 0, 0, 0], ["Sn", "2d", "2/3", "1/3", 0.25], ["Cl", "12i", 0.013, 0.3718, 0.1287]], "relaxed_in": "r²SCAN+rVV10", "starting_structure": "a calculated one from the Alexandria database"}, "ground_state": {"method": "r²SCAN+rVV10", "program": "our DFT code", "energy_above_hull_meV_per_atom": 111, "magnetic_order": "none"}, "notes_on_the_results": {"notes": ["The basins leave out 3% of the cell, where the density is under 0.001 electrons per bohr³."]}, "run_times": {"this_property": ["Our DFT code, r²SCAN+rVV10 single point with Bader charges (18 atoms, 75 k-points): 7 s on 16 vCPUs (AMD EPYC)."]}}